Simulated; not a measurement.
{"material": "Sc₃RuC₄ on InAs(001)", "family": "metallic compounds on III–V and II–VI semiconductors", "design": {"semiconductor": "InAs", "face": "(001)", "contact": "Sc3RuC4"}, "name": "Sc₃RuC₄ on InAs(001)", "semiconductor": "InAs", "semiconductor_face": "(001)", "contact": "Sc3RuC4", "contact_structure": "relaxed from COD 4302610", "contact_space_group": "Immm", "spin": "none, so any magnetic order is left out", "terminating_element": null, "segregated_element": null, "method": "Periodic cells of alternating semiconductor and contact, each with two interfaces and its own orientation of the contact, which takes the strain. The learned potential PET-MAD chose each cell's endings and arrangement. Our DFT code then relaxed all but the semiconductor's middle in r²SCAN (PAW, 480 eV). A barrier joins r²SCAN's Fermi level to the bulk's HSE06 band edges through the electrostatic potential in that middle, with spin–orbit coupling in the valence edge. It and the interface energy are means of the cell's two interfaces. The interface energy is against the bulk semiconductor and the strained contact, whose strain energy is the learned potential's, at the chemical potentials given, which are in the middle of any range that is left free, and against the pure element for any added atoms. That with no reservoir has each cell at the potentials that favour it least, of those that the two crystals allow. A relaxation has settled once its forces are under 0.12 eV/Å and the next step promises under 0.03 eV, or once they are under 0.35 eV/Å and two steps have gained under 0.03 eV.", "check_against_measurements": {"summary": "This method failed its comparison with measurements on such contacts. Against 47 published barriers of cleanly laid contacts on III–V crystals, nearly all pure metals and two on an antimony-covered face, it was 0.30 eV off (root mean square), and 0.19 eV too low on average. The difference between two contacts on one crystal was 0.22 eV off, which is worse than the 0.17 eV of predicting none, though the difference between two semiconductors under one metal did beat that. These compounds, the ordered alloys and interface energies are unchecked. So these values are this method's, and aren't known to be a real contact's.", "properties": {}}, "notes": ["arsenic's chemical potential is against its layers as r²SCAN relaxed them, which lie much further apart than in grey arsenic", "every interface is clean and at 0 K; the search lets the outer 3 to 4 Å of each crystal mix, which for a reactive metal can take up most or all of the contact, as that may be only 11 Å thick", "the search is short and can miss the lowest arrangement, and the barriers have no image lowering or band bending", "the k-mesh is shifted to leave out the zone's centre, so states at a band's very edge aren't sampled; a negative barrier means that the Fermi level lies in the band, and its size is rough", "VASP supplied the band edges' small steps from the k-mesh to the true extrema, and the spin–orbit shift"], "caution": "Some of these results are doubtful; see the notes after them.", "electron_barrier_eV": -0.65, "hole_barrier_eV": 0.9, "hse06_band_gap_eV": 0.25, "interface_energy_J_per_m2": -0.28, "interface_energy_with_no_reservoir_J_per_m2": 1.14, "values_are": "means over the cells", "cells_without_a_result": 0, "barrier_standard_error_eV": 0.13, "barrier_standard_error_is": "from the difference between a cell's two interfaces", "chemical_potentials_against_the_elements_eV": {"In": -0.39, "As": -0.39, "Sc": -0.59, "Ru": -1.76, "C": -0.44}, "cells": [{"contact_face": "(101)", "contact_strains_percent": [1.2, -3.9], "area_angstrom2": 111.9, "formula": "C64As48In42Ru16Sc62", "electron_barrier_eV": -0.77, "hole_barrier_eV": 1.02, "interface_energy_J_per_m2": -0.26, "rough_electron_barriers_at_the_semiconductors_upper_and_lower_faces_from_the_field_in_its_middle_eV": [-0.59, -0.95], "k_mesh": [4, 2, 1], "largest_force_eV_per_angstrom": 0.123, "relaxation_settled": false, "thickest_mixed_layer_angstrom": 1.8, "contact_atoms": 142, "contact_atoms_over_3.6_angstrom_from_the_semiconductors": 104, "structure_from_the_learned_potential": {"lattice_angstrom": [[8.638, 0.0, 0.0], [0.0, 12.957, 0.0], [0.018, 4.96, 38.516]], "species": ["Sc", "Sc", "Sc", "Sc", "C", "C", "C", "C", "C", "C", "C", "C", "Ru", "Ru", "Ru", "Ru", "C", "C", "C", "C", "C", "C", "C", "C", "Sc", "Sc", "Sc", "Sc", "Sc", "Sc", "Sc", "Sc", "Sc", "Sc", "Sc", "Sc", "As", "As", "As", "As", "As", "As", "In", "In", "In", "In", "In", "In", "As", "As", "As", "As", "As", "As", "In", "In", "In", "In", "In", "In", "As", "As", "As", "As", "As", "As", "In", "In", "In", "In", "In", "In", "As", "As", "As", "As", "As", "As", "In", "In", "In", "In", "In", "In", "As", "As", "As", "As", "As", "As", "In", "In", "In", "In", "In", "In", "As", "As", "As", "As", "As", "As", "In", "In", "In", "In", "In", "In", "As", "As", "As", "As", "As", "As", "In", "In", "In", "In", "In", "In", "Sc", "Sc", "As", "As", "As", "As", "As", "As", "Sc", "Sc", "Sc", "Sc", "Sc", "Sc", "Sc", "Sc", "Sc", "Sc", "Sc", "Sc", "C", "C", "C", "C", "C", "C", "C", "C", "Ru", "Ru", "Ru", "Ru", "C", "C", "C", "C", "C", "C", "C", "C", "Sc", "Sc", "Sc", "Sc", "Sc", "Sc", "Sc", "Sc", "Sc", "Sc", "Sc", "Sc", "C", "C", "C", "C", "C", "C", "C", "C", "Ru", "Ru", "Ru", "Ru", "C", "C", "C", "C", "C", "C", "C", "C", "Sc", "Sc", "Sc", "Sc", "Sc", "Sc", "Sc", "Sc", "Sc", "Sc", "Sc", "Sc", "C", "C", "C", "C", "C", "C", "C", "C", "Ru", "Ru", "Ru", "Ru", "C", "C", "C", "C", "C", "C", "C", "C", "Sc", "Sc", "Sc", "Sc", "Sc", "Sc", "Sc", "Sc"], "cartesian_positions_angstrom": [[4.31, 3.097, -14.482], [-0.009, 3.097, -14.482], [2.148, 9.609, -14.434], [6.467, 9.609, -14.434], [3.581, 0.952, -13.89], [7.9, 0.952, -13.89], [5.035, 0.953, -13.886], [0.716, 0.953, -13.886], [2.866, 7.454, -13.816], [7.184, 7.454, -13.816], [5.746, 7.455, -13.815], [1.427, 7.455, -13.815], [6.468, 12.32, -13.627], [2.15, 12.32, -13.627], [4.309, 5.861, -13.508], [-0.01, 5.862, -13.508], [2.867, 4.288, -13.092], [7.186, 4.288, -13.092], [1.432, 4.285, -13.093], [5.751, 4.285, -13.093], [5.035, 10.822, -12.927], [7.899, 10.814, -12.943], [0.716, 10.822, -12.927], [3.58, 10.814, -12.943], [2.152, 2.108, -12.494], [6.471, 2.108, -12.494], [4.307, 8.627, -12.439], [-0.012, 8.627, -12.439], [4.31, 12.85, -11.972], [8.628, 12.85, -11.972], [2.149, 6.204, -11.897], [6.468, 6.204, -11.897], [-0.008, 4.027, -11.366], [4.31, 4.027, -11.366], [6.474, 10.757, -11.266], [2.156, 10.757, -11.266], [2.168, 8.324, -10.215], [6.487, 8.324, -10.216], [2.155, 0.281, -10.127], [6.474, 0.281, -10.127], [6.47, 4.257, -9.812], [2.15, 4.258, -9.812], [0.008, 8.602, -8.543], [4.327, 8.602, -8.543], [-0.004, 0.039, -8.45], [4.315, 0.039, -8.45], [-0.008, 4.322, -8.168], [4.311, 4.322, -8.168], [4.319, 2.1, -6.841], [4.32, 6.561, -6.872], [4.322, 10.779, -7.003], [-0.0, 2.1, -6.841], [0.001, 6.561, -6.872], [0.003, 10.779, -7.003], [6.478, 10.797, -5.344], [6.478, 2.16, -5.344], [6.478, 6.478, -5.344], [2.16, 10.797, -5.344], [2.16, 2.16, -5.344], [2.16, 6.478, -5.344], [6.478, 0.0, -3.818], [6.478, 4.319, -3.818], [6.478, 8.638, -3.818], [2.16, 0.0, -3.818], [2.16, 4.319, -3.818], [2.16, 8.638, -3.818], [0.0, 8.638, -2.29], [0.0, 0.0, -2.29], [0.0, 4.319, -2.29], [4.319, 8.638, -2.29], [4.319, 0.0, -2.29], [4.319, 4.319, -2.29], [0.0, 10.797, -0.764], [0.0, 2.16, -0.764], [0.0, 6.478, -0.764], [4.319, 10.797, -0.764], [4.319, 2.16, -0.764], [4.319, 6.478, -0.764], [2.16, 6.478, 0.764], [2.16, 10.797, 0.764], [2.16, 2.16, 0.764], [6.478, 6.478, 0.764], [6.478, 10.797, 0.764], [6.478, 2.16, 0.764], [2.16, 8.638, 2.29], [2.16, 0.0, 2.29], [2.16, 4.319, 2.29], [6.478, 8.638, 2.29], [6.478, 0.0, 2.29], [6.478, 4.319, 2.29], [4.319, 4.319, 3.818], [4.319, 8.638, 3.818], [4.319, 0.0, 3.818], [0.0, 4.319, 3.818], [0.0, 8.638, 3.818], [0.0, 0.0, 3.818], [4.319, 6.478, 5.344], [4.319, 10.797, 5.344], [4.319, 2.16, 5.344], [0.0, 6.478, 5.344], [0.0, 10.797, 5.344], [0.0, 2.16, 5.344], [6.479, 2.128, 6.907], [6.478, 6.439, 6.752], [6.478, 10.732, 6.844], [2.158, 2.21, 6.941], [2.159, 6.418, 6.784], [2.16, 10.866, 6.806], [6.467, 8.518, 8.308], [6.484, 4.401, 8.355], [2.144, 8.566, 8.349], [2.16, 12.92, 8.5], [6.479, 12.891, 8.598], [2.161, 4.509, 8.634], [4.219, 11.922, 9.792], [0.105, 11.922, 9.793], [4.395, 9.069, 9.777], [8.532, 9.07, 9.78], [4.512, 4.76, 10.018], [8.45, 4.771, 10.029], [2.16, 6.793, 10.336], [6.48, 0.872, 11.215], [8.538, 2.654, 11.483], [4.417, 2.652, 11.484], [4.347, 6.995, 11.873], [8.618, 7.005, 11.881], [4.453, 12.229, 12.375], [8.516, 12.231, 12.376], [4.329, 9.704, 12.983], [8.638, 9.705, 12.982], [2.16, 3.441, 13.029], [6.477, 3.585, 13.133], [6.479, 7.581, 13.728], [2.16, 7.618, 13.77], [4.33, 1.404, 13.851], [8.63, 1.406, 13.852], [2.159, 11.933, 14.212], [6.48, 11.882, 14.259], [0.022, 5.469, 14.387], [4.299, 5.469, 14.387], [2.881, 9.703, 14.68], [7.2, 9.66, 14.689], [1.438, 9.706, 14.689], [5.756, 9.665, 14.697], [3.59, 3.316, 14.878], [0.729, 3.317, 14.882], [7.918, 3.327, 14.92], [5.038, 3.326, 14.924], [6.481, 1.744, 15.387], [2.162, 1.743, 15.384], [4.322, 8.209, 15.399], [0.006, 8.209, 15.399], [3.601, 0.128, 15.684], [0.72, 0.132, 15.687], [7.923, 0.13, 15.702], [5.036, 0.134, 15.704], [5.756, 6.632, 15.714], [7.205, 6.636, 15.714], [1.437, 6.623, 15.725], [2.886, 6.628, 15.726], [4.314, 10.908, 16.23], [0.009, 10.908, 16.232], [2.162, 4.477, 16.3], [6.481, 4.495, 16.312], [6.482, 8.633, 16.888], [8.638, 2.16, 16.948], [2.163, 8.63, 16.895], [4.324, 2.16, 16.947], [4.323, 6.333, 17.556], [6.482, 12.788, 17.533], [8.642, 6.334, 17.555], [2.163, 12.792, 17.525], [5.022, 4.153, 18.151], [7.187, 10.624, 18.092], [0.704, 4.152, 18.147], [2.868, 10.625, 18.088], [5.772, 10.624, 18.09], [7.936, 4.155, 18.15], [1.453, 10.626, 18.086], [3.617, 4.153, 18.147], [6.482, 2.588, 18.548], [8.642, 9.074, 18.52], [2.163, 2.585, 18.541], [4.323, 9.074, 18.519], [5.779, 7.522, 18.961], [7.935, 1.024, 18.967], [1.459, 7.52, 18.961], [3.616, 1.024, 18.965], [5.028, 1.028, 18.971], [7.186, 7.526, 18.966], [0.709, 1.028, 18.969], [2.867, 7.524, 18.966], [6.484, 5.337, 19.555], [8.644, 11.808, 19.538], [2.164, 5.335, 19.552], [4.323, 11.808, 19.538], [6.483, 9.521, 20.159], [8.643, 3.014, 20.186], [2.164, 9.522, 20.158], [4.323, 3.014, 20.186], [4.325, 7.216, 20.783], [6.484, 0.726, 20.798], [8.644, 7.216, 20.783], [2.165, 0.726, 20.797], [5.025, 5.024, 21.367], [7.188, 11.514, 21.374], [0.706, 5.024, 21.367], [2.869, 11.514, 21.374], [5.776, 11.515, 21.375], [7.939, 5.025, 21.367], [1.457, 11.515, 21.375], [3.62, 5.025, 21.368], [6.485, 3.466, 21.806], [8.645, 9.96, 21.805], [2.166, 3.466, 21.806], [4.325, 9.96, 21.806], [5.781, 8.395, 22.197], [7.935, 1.902, 22.229], [1.462, 8.396, 22.197], [3.616, 1.902, 22.229], [5.032, 1.906, 22.231], [7.188, 8.399, 22.2], [0.713, 1.906, 22.231], [2.869, 8.399, 22.199], [6.486, 6.216, 22.787], [8.645, 12.701, 22.821], [2.168, 6.216, 22.787], [4.326, 12.701, 22.821], [6.485, 10.399, 23.423], [8.645, 3.89, 23.428], [2.166, 10.399, 23.423], [4.326, 3.89, 23.428]]}, "structure_relaxed_in_r2scan": {"lattice_angstrom": [[8.638, 0.0, 0.0], [0.0, 12.957, 0.0], [0.0, 4.51, 38.581]], "species": ["Sc", "Sc", "Sc", "Sc", "C", "C", "C", "C", "C", "C", "C", "C", "Ru", "Ru", "Ru", "Ru", "C", "C", "C", "C", "C", "C", "C", "C", "Sc", "Sc", "Sc", "Sc", "Sc", "Sc", "Sc", "Sc", "Sc", "Sc", "Sc", "Sc", "As", "As", "As", "As", "As", "As", "In", "In", "In", "In", "In", "In", "As", "As", "As", "As", "As", "As", "In", "In", "In", "In", "In", "In", "As", "As", "As", "As", "As", "As", "In", "In", "In", "In", "In", "In", "As", "As", "As", "As", "As", "As", "In", "In", "In", "In", "In", "In", "As", "As", "As", "As", "As", "As", "In", "In", "In", "In", "In", "In", "As", "As", "As", "As", "As", "As", "In", "In", "In", "In", "In", "In", "As", "As", "As", "As", "As", "As", "In", "In", "In", "In", "In", "In", "Sc", "Sc", "As", "As", "As", "As", "As", "As", "Sc", "Sc", "Sc", "Sc", "Sc", "Sc", "Sc", "Sc", "Sc", "Sc", "Sc", "Sc", "C", "C", "C", "C", "C", "C", "C", "C", "Ru", "Ru", "Ru", "Ru", "C", "C", "C", "C", "C", "C", "C", "C", "Sc", "Sc", "Sc", "Sc", "Sc", "Sc", "Sc", "Sc", "Sc", "Sc", "Sc", "Sc", "C", "C", "C", "C", "C", "C", "C", "C", "Ru", "Ru", "Ru", "Ru", "C", "C", "C", "C", "C", "C", "C", "C", "Sc", "Sc", "Sc", "Sc", "Sc", "Sc", "Sc", "Sc", "Sc", "Sc", "Sc", "Sc", "C", "C", "C", "C", "C", "C", "C", "C", "Ru", "Ru", "Ru", "Ru", "C", "C", "C", "C", "C", "C", "C", "C", "Sc", "Sc", "Sc", "Sc", "Sc", "Sc", "Sc", "Sc"], "cartesian_positions_angstrom": [[4.32, 2.978, -14.466], [0.001, 2.978, -14.466], [2.161, 9.488, -14.432], [6.48, 9.488, -14.433], [3.603, 0.82, -13.928], [7.922, 0.82, -13.927], [5.038, 0.82, -13.927], [0.718, 0.82, -13.929], [2.876, 7.324, -13.797], [7.195, 7.324, -13.797], [5.765, 7.324, -13.798], [1.446, 7.324, -13.798], [6.48, 12.206, -13.61], [2.161, 12.205, -13.609], [4.32, 5.74, -13.49], [0.001, 5.74, -13.489], [2.867, 4.178, -13.093], [7.186, 4.179, -13.093], [1.454, 4.178, -13.094], [5.773, 4.179, -13.094], [5.036, 10.698, -12.954], [7.925, 10.7, -12.953], [0.716, 10.698, -12.955], [3.606, 10.7, -12.948], [2.16, 1.991, -12.47], [6.479, 1.992, -12.47], [4.32, 8.509, -12.373], [0.002, 8.51, -12.372], [4.321, 12.771, -11.982], [8.639, 12.771, -11.982], [2.161, 6.082, -11.889], [6.479, 6.082, -11.889], [0.001, 3.842, -11.35], [4.32, 3.842, -11.35], [6.481, 10.674, -11.229], [2.158, 10.675, -11.228], [2.166, 8.217, -10.221], [6.473, 8.216, -10.222], [2.16, 0.239, -10.108], [6.477, 0.238, -10.108], [6.479, 4.149, -9.786], [2.16, 4.149, -9.786], [0.0, 8.674, -8.624], [4.319, 8.664, -8.612], [-0.001, 0.003, -8.474], [4.319, 0.002, -8.474], [0.001, 4.355, -8.163], [4.32, 4.35, -8.164], [4.319, 2.104, -6.83], [4.319, 6.608, -6.875], [4.319, 10.772, -6.944], [-0.0, 2.106, -6.832], [0.0, 6.617, -6.879], [0.0, 10.773, -6.944], [6.478, 10.797, -5.344], [6.478, 2.16, -5.344], [6.478, 6.478, -5.344], [2.16, 10.797, -5.344], [2.16, 2.16, -5.344], [2.16, 6.478, -5.344], [6.478, 0.0, -3.818], [6.478, 4.319, -3.818], [6.478, 8.638, -3.818], [2.16, 0.0, -3.818], [2.16, 4.319, -3.818], [2.16, 8.638, -3.818], [0.0, 8.638, -2.29], [0.0, 0.0, -2.29], [0.0, 4.319, -2.29], [4.319, 8.638, -2.29], [4.319, 0.0, -2.29], [4.319, 4.319, -2.29], [0.0, 10.797, -0.764], [0.0, 2.16, -0.764], [0.0, 6.478, -0.764], [4.319, 10.797, -0.764], [4.319, 2.16, -0.764], [4.319, 6.478, -0.764], [2.16, 6.478, 0.764], [2.16, 10.797, 0.764], [2.16, 2.16, 0.764], [6.478, 6.478, 0.764], [6.478, 10.797, 0.764], [6.478, 2.16, 0.764], [2.16, 8.638, 2.29], [2.16, 0.0, 2.29], [2.16, 4.319, 2.29], [6.478, 8.638, 2.29], [6.478, 0.0, 2.29], [6.478, 4.319, 2.29], [4.319, 4.319, 3.818], [4.319, 8.638, 3.818], [4.319, 0.0, 3.818], [0.0, 4.319, 3.818], [0.0, 8.638, 3.818], [0.0, 0.0, 3.818], [4.319, 6.478, 5.344], [4.319, 10.797, 5.344], [4.319, 2.16, 5.344], [0.0, 6.478, 5.344], [0.0, 10.797, 5.344], [0.0, 2.16, 5.344], [6.478, 2.146, 6.941], [6.479, 6.493, 6.86], [6.478, 10.746, 6.885], [2.16, 2.242, 6.94], [2.16, 6.415, 6.819], [2.16, 10.883, 6.85], [6.477, 8.592, 8.373], [6.479, 4.372, 8.442], [2.158, 8.569, 8.226], [2.16, 13.03, 8.456], [6.479, 12.933, 8.549], [2.16, 4.463, 8.642], [4.185, 11.772, 9.548], [0.134, 11.77, 9.547], [4.312, 8.998, 9.855], [8.642, 8.997, 9.856], [4.439, 4.445, 10.12], [8.518, 4.445, 10.12], [2.16, 6.987, 10.502], [6.48, 0.358, 11.274], [8.55, 2.185, 11.481], [4.409, 2.185, 11.481], [4.278, 6.255, 12.169], [8.68, 6.255, 12.17], [4.483, 11.579, 12.306], [8.478, 11.58, 12.307], [4.26, 9.021, 12.942], [8.7, 9.021, 12.942], [2.161, 2.941, 13.038], [6.48, 3.075, 13.124], [6.48, 6.973, 13.828], [2.161, 7.002, 13.879], [4.321, 0.789, 13.817], [8.639, 0.79, 13.817], [2.161, 11.305, 14.173], [6.48, 11.264, 14.198], [0.002, 4.827, 14.519], [4.32, 4.828, 14.518], [2.87, 9.094, 14.796], [7.194, 9.056, 14.738], [1.452, 9.094, 14.796], [5.765, 9.056, 14.737], [3.594, 2.688, 14.934], [0.728, 2.688, 14.934], [7.926, 2.696, 14.965], [5.034, 2.696, 14.964], [6.48, 1.131, 15.372], [2.161, 1.126, 15.35], [4.316, 7.589, 15.448], [0.006, 7.589, 15.448], [3.606, -0.459, 15.691], [0.716, -0.459, 15.691], [7.928, -0.458, 15.702], [5.032, -0.458, 15.702], [5.764, 6.034, 15.815], [7.196, 6.034, 15.815], [1.446, 6.008, 15.826], [2.876, 6.008, 15.826], [4.321, 10.313, 16.253], [0.001, 10.313, 16.253], [2.161, 3.842, 16.376], [6.48, 3.858, 16.372], [6.48, 8.048, 16.965], [8.643, 1.548, 16.974], [2.161, 8.041, 16.985], [4.317, 1.548, 16.974], [4.323, 5.722, 17.651], [6.48, 12.184, 17.546], [8.636, 5.722, 17.651], [2.161, 12.187, 17.546], [5.026, 3.528, 18.197], [7.192, 10.025, 18.123], [0.706, 3.529, 18.201], [2.872, 10.028, 18.127], [5.768, 10.026, 18.123], [7.934, 3.528, 18.197], [1.45, 10.028, 18.127], [3.616, 3.529, 18.201], [6.48, 1.943, 18.477], [8.639, 8.451, 18.465], [2.161, 1.946, 18.493], [4.321, 8.451, 18.466], [5.776, 6.931, 19.02], [7.934, 0.419, 18.995], [1.456, 6.928, 19.022], [3.615, 0.421, 19.002], [5.026, 0.419, 18.995], [7.184, 6.931, 19.02], [0.708, 0.421, 19.002], [2.866, 6.928, 19.022], [6.48, 4.721, 19.625], [8.64, 11.203, 19.593], [2.161, 4.722, 19.627], [4.32, 11.203, 19.593], [6.48, 8.941, 20.207], [8.637, 2.42, 20.238], [2.161, 8.938, 20.208], [4.323, 2.42, 20.238], [4.321, 6.647, 20.846], [6.48, 0.149, 20.84], [8.639, 6.647, 20.846], [2.161, 0.149, 20.842], [5.025, 4.435, 21.43], [7.188, 10.936, 21.444], [0.705, 4.434, 21.429], [2.869, 10.935, 21.445], [5.772, 10.936, 21.444], [7.936, 4.435, 21.43], [1.454, 10.935, 21.444], [3.617, 4.434, 21.429], [6.48, 2.91, 21.972], [8.639, 9.411, 21.963], [2.161, 2.909, 21.97], [4.321, 9.411, 21.963], [5.776, 7.835, 22.266], [7.928, 1.328, 22.301], [1.457, 7.834, 22.266], [3.61, 1.328, 22.3], [5.032, 1.328, 22.3], [7.184, 7.835, 22.265], [0.712, 1.328, 22.3], [2.865, 7.834, 22.265], [6.48, 5.644, 22.833], [8.639, 12.123, 22.89], [2.161, 5.644, 22.834], [4.321, 12.123, 22.89], [6.48, 9.826, 23.478], [8.641, 3.319, 23.466], [2.161, 9.826, 23.478], [4.32, 3.319, 23.466]]}}, {"contact_face": "(101)", "contact_strains_percent": [6.7, 1.3], "area_angstrom2": 93.3, "formula": "C48As46In40Ru12Sc48", "electron_barrier_eV": -0.59, "hole_barrier_eV": 0.83, "interface_energy_J_per_m2": -0.37, "rough_electron_barriers_at_the_semiconductors_upper_and_lower_faces_from_the_field_in_its_middle_eV": [-0.47, -0.7], "k_mesh": [4, 4, 1], "largest_force_eV_per_angstrom": 0.066, "relaxation_settled": true, "thickest_mixed_layer_angstrom": 2.2, "contact_atoms": 108, "contact_atoms_over_3.6_angstrom_from_the_semiconductors": 73, "structure_from_the_learned_potential": {"lattice_angstrom": [[4.319, 8.638, 0.0], [-8.638, 4.319, 0.0], [-0.788, 1.391, 41.174]], "species": ["Sc", "Sc", "Sc", "C", "C", "C", "C", "C", "C", "Ru", "Ru", "Ru", "C", "C", "C", "C", "C", "C", "Sc", "Sc", "Sc", "Sc", "Sc", "Sc", "Sc", "Sc", "Sc", "As", "As", "As", "As", "As", "In", "Sc", "In", "Sc", "In", "In", "In", "As", "As", "As", "As", "As", "In", "In", "In", "In", "In", "As", "As", "As", "As", "As", "In", "In", "In", "In", "In", "As", "As", "As", "As", "As", "In", "In", "In", "In", "In", "As", "As", "As", "As", "As", "In", "In", "In", "In", "In", "As", "As", "As", "As", "As", "In", "In", "In", "In", "In", "As", "As", "As", "As", "As", "In", "In", "In", "In", "In", "As", "As", "As", "As", "As", "In", "In", "In", "In", "Sc", "In", "As", "As", "As", "As", "As", "As", "Sc", "Sc", "Sc", "Sc", "Sc", "Sc", "Sc", "Sc", "Sc", "C", "C", "C", "C", "C", "C", "Ru", "Ru", "Ru", "C", "C", "C", "C", "C", "C", "Sc", "Sc", "Sc", "Sc", "Sc", "Sc", "Sc", "Sc", "Sc", "C", "C", "C", "C", "C", "C", "Ru", "Ru", "Ru", "C", "C", "C", "C", "C", "C", "Sc", "Sc", "Sc", "Sc", "Sc", "Sc", "Sc", "Sc", "Sc", "C", "C", "C", "C", "C", "C", "Ru", "Ru", "Ru", "C", "C", "C", "C", "C", "C", "Sc", "Sc", "Sc", "Sc", "Sc", "Sc"], "cartesian_positions_angstrom": [[1.69, 5.053, -17.633], [-2.664, 10.832, -17.628], [-2.629, 3.666, -17.605], [1.634, 7.487, -17.063], [0.258, 7.038, -17.068], [-4.09, 12.761, -17.032], [-4.037, 5.596, -17.036], [-7.017, 4.569, -17.011], [-2.65, 6.055, -17.022], [-1.717, 8.12, -16.787], [-6.043, 6.633, -16.768], [-1.734, 0.891, -16.688], [-3.72, 1.994, -16.286], [-0.784, 10.172, -16.263], [-0.796, 2.911, -16.241], [-3.708, 9.163, -16.211], [0.579, 3.35, -16.2], [-5.089, 8.668, -16.165], [-5.143, 3.936, -15.783], [-0.734, 5.409, -15.739], [-5.196, 11.048, -15.687], [0.507, 8.495, -15.23], [-3.658, 7.048, -15.173], [0.532, 1.128, -15.119], [-2.326, 2.638, -14.594], [-2.27, 9.831, -14.594], [-6.651, 8.188, -14.577], [-5.575, 5.79, -13.854], [1.206, 6.294, -13.72], [-3.723, 11.769, -13.4], [0.135, 10.126, -12.906], [-0.313, 2.464, -12.754], [-1.692, 7.288, -12.67], [2.537, 8.419, -12.636], [-4.674, 9.23, -12.489], [-0.049, 4.917, -11.665], [-6.606, 6.339, -11.417], [-1.998, 10.85, -11.334], [-2.365, 2.268, -10.884], [2.145, 4.404, -10.153], [-2.202, 8.514, -10.114], [-2.188, 4.675, -9.976], [2.177, 8.426, -9.992], [-6.44, 4.314, -9.821], [-0.069, 8.605, -8.479], [-4.328, 8.64, -8.488], [-0.008, 4.292, -8.356], [4.273, 8.588, -8.366], [-4.268, 4.373, -8.285], [0.017, 10.765, -6.922], [-4.326, 6.548, -6.872], [-4.326, 10.747, -6.898], [0.002, 2.124, -6.888], [0.002, 6.486, -6.898], [2.16, 6.478, -5.344], [-2.16, 2.16, -5.344], [-2.16, 6.478, -5.344], [-2.16, 10.797, -5.344], [-6.478, 6.478, -5.344], [2.16, 8.638, -3.818], [-2.16, 4.319, -3.818], [-2.16, 8.638, -3.818], [-6.478, 4.319, -3.818], [2.16, 4.319, -3.818], [-4.319, 8.638, -2.29], [0.0, 0.0, -2.29], [0.0, 4.319, -2.29], [0.0, 8.638, -2.29], [-4.319, 4.319, -2.29], [-4.319, 10.797, -0.764], [0.0, 2.16, -0.764], [0.0, 6.478, -0.764], [-4.319, 2.16, -0.764], [-4.319, 6.478, -0.764], [-2.16, 6.478, 0.764], [-2.16, 10.797, 0.764], [-6.478, 6.478, 0.764], [2.16, 6.478, 0.764], [-2.16, 2.16, 0.764], [-2.16, 8.638, 2.29], [-6.478, 4.319, 2.29], [2.16, 4.319, 2.29], [2.16, 8.638, 2.29], [-2.16, 4.319, 2.29], [0.0, 4.319, 3.818], [0.0, 8.638, 3.818], [-4.319, 4.319, 3.818], [-4.319, 8.638, 3.818], [4.319, 8.638, 3.818], [0.0, 6.478, 5.344], [-4.319, 2.16, 5.344], [-4.319, 6.478, 5.344], [-4.319, 10.797, 5.344], [0.0, 2.16, 5.344], [-6.467, 6.481, 6.856], [2.149, 6.443, 6.866], [-2.147, 2.182, 6.918], [-2.196, 6.407, 6.8], [-2.134, 10.892, 6.819], [-2.075, 8.643, 8.157], [-2.304, 4.362, 8.443], [2.233, 8.588, 8.443], [-6.396, 4.364, 8.586], [-6.488, 8.566, 8.592], [-4.074, 9.195, 9.71], [-0.193, 5.293, 9.795], [-4.325, 12.034, 9.827], [-0.024, 8.276, 9.797], [-7.282, 6.392, 10.282], [-4.242, 4.222, 10.386], [-0.369, 10.243, 11.57], [-0.571, 3.288, 11.602], [-3.134, 7.786, 11.851], [-5.482, 6.975, 12.06], [-7.988, 4.327, 12.262], [0.685, 7.106, 12.546], [-2.781, 10.414, 12.913], [-2.857, 3.102, 12.976], [1.429, 4.618, 12.986], [-1.53, 6.043, 13.579], [-5.591, 4.688, 13.594], [2.985, 7.543, 13.689], [0.003, 1.96, 14.165], [-0.015, 9.15, 14.19], [-4.341, 7.746, 14.313], [-4.367, 10.138, 14.657], [-1.438, 11.138, 14.685], [-5.758, 9.667, 14.699], [-4.371, 2.945, 14.711], [-1.456, 3.928, 14.727], [-0.083, 4.389, 14.73], [0.891, 6.397, 15.195], [-3.402, 4.927, 15.223], [-3.368, 12.159, 15.23], [-6.773, 5.579, 15.472], [-1.098, 7.459, 15.491], [3.232, 8.938, 15.503], [-2.464, 6.992, 15.534], [1.852, 8.464, 15.544], [-5.399, 6.014, 15.561], [-2.494, 2.222, 16.06], [-2.482, 9.442, 16.071], [1.791, 3.67, 16.086], [3.221, 6.663, 16.7], [-5.406, 3.782, 16.707], [-1.102, 5.224, 16.713], [0.304, 1.028, 17.282], [-4.017, 6.779, 17.315], [0.301, 8.226, 17.284], [-1.108, 3.0, 17.842], [-5.423, 8.762, 17.822], [-1.103, 10.2, 17.827], [-4.079, 9.209, 17.824], [0.24, 10.645, 17.843], [0.235, 3.442, 17.842], [-3.109, 4.057, 18.275], [1.208, 5.511, 18.243], [-3.114, 11.27, 18.232], [-2.143, 6.121, 18.695], [2.173, 7.562, 18.679], [-6.47, 4.682, 18.687], [3.517, 8.006, 18.683], [-5.127, 5.127, 18.694], [-0.801, 6.571, 18.696], [-2.203, 1.344, 19.211], [-6.528, 7.106, 19.213], [-2.203, 8.548, 19.212], [-5.124, 10.104, 19.816], [-5.126, 2.907, 19.818], [-0.799, 4.346, 19.826], [-8.045, 4.461, 20.415], [-3.722, 5.903, 20.424], [0.599, 7.343, 20.414], [-0.814, 2.121, 20.954], [-5.131, 7.881, 20.95], [-0.809, 9.322, 20.943], [-3.788, 8.33, 20.952], [0.534, 9.766, 20.944], [0.532, 2.561, 20.961], [-2.81, 3.184, 21.382], [1.508, 4.608, 21.399], [-2.82, 10.379, 21.372], [-1.849, 5.238, 21.801], [2.463, 6.673, 21.8], [-6.173, 3.811, 21.796], [-4.83, 11.439, 21.797], [-4.831, 4.26, 21.799], [-0.504, 5.681, 21.814], [2.406, 9.093, 22.35], [-6.229, 6.221, 22.334], [-1.904, 7.661, 22.334], [-4.825, 9.231, 22.943], [-0.503, 10.689, 22.917], [-0.522, 3.453, 22.952]]}, "structure_relaxed_in_r2scan": {"lattice_angstrom": [[4.319, 8.638, 0.0], [-8.638, 4.319, 0.0], [-0.85, 1.34, 41.219]], "species": ["Sc", "Sc", "Sc", "C", "C", "C", "C", "C", "C", "Ru", "Ru", "Ru", "C", "C", "C", "C", "C", "C", "Sc", "Sc", "Sc", "Sc", "Sc", "Sc", "Sc", "Sc", "Sc", "As", "As", "As", "As", "As", "In", "Sc", "In", "Sc", "In", "In", "In", "As", "As", "As", "As", "As", "In", "In", "In", "In", "In", "As", "As", "As", "As", "As", "In", "In", "In", "In", "In", "As", "As", "As", "As", "As", "In", "In", "In", "In", "In", "As", "As", "As", "As", "As", "In", "In", "In", "In", "In", "As", "As", "As", "As", "As", "In", "In", "In", "In", "In", "As", "As", "As", "As", "As", "In", "In", "In", "In", "In", "As", "As", "As", "As", "As", "In", "In", "In", "In", "Sc", "In", "As", "As", "As", "As", "As", "As", "Sc", "Sc", "Sc", "Sc", "Sc", "Sc", "Sc", "Sc", "Sc", "C", "C", "C", "C", "C", "C", "Ru", "Ru", "Ru", "C", "C", "C", "C", "C", "C", "Sc", "Sc", "Sc", "Sc", "Sc", "Sc", "Sc", "Sc", "Sc", "C", "C", "C", "C", "C", "C", "Ru", "Ru", "Ru", "C", "C", "C", "C", "C", "C", "Sc", "Sc", "Sc", "Sc", "Sc", "Sc", "Sc", "Sc", "Sc", "C", "C", "C", "C", "C", "C", "Ru", "Ru", "Ru", "C", "C", "C", "C", "C", "C", "Sc", "Sc", "Sc", "Sc", "Sc", "Sc"], "cartesian_positions_angstrom": [[1.76, 5.052, -17.616], [-2.576, 10.846, -17.6], [-2.556, 3.68, -17.584], [1.689, 7.536, -17.03], [0.334, 7.097, -17.048], [-4.006, 12.803, -16.998], [-3.981, 5.639, -16.996], [-6.945, 4.621, -16.98], [-2.596, 6.088, -16.998], [-1.632, 8.161, -16.753], [-5.992, 6.698, -16.839], [-1.685, 0.954, -16.698], [-3.65, 2.047, -16.268], [-0.69, 10.218, -16.236], [-0.699, 2.978, -16.242], [-3.645, 9.189, -16.228], [0.674, 3.371, -16.203], [-5.021, 8.689, -16.166], [-5.085, 4.005, -15.707], [-0.681, 5.458, -15.669], [-5.105, 11.055, -15.636], [0.616, 8.536, -15.173], [-3.663, 7.052, -15.18], [0.628, 1.158, -15.095], [-2.205, 2.718, -14.523], [-2.178, 9.779, -14.542], [-6.584, 8.195, -14.52], [-5.527, 5.838, -13.715], [1.276, 6.331, -13.686], [-3.631, 11.736, -13.42], [0.225, 10.277, -12.937], [-0.197, 2.408, -12.699], [-1.716, 7.07, -12.869], [2.685, 8.468, -12.606], [-4.478, 8.96, -12.473], [-0.018, 4.892, -11.682], [-6.469, 6.363, -11.292], [-1.939, 10.872, -11.369], [-2.337, 2.346, -10.92], [2.115, 4.434, -10.045], [-2.237, 8.475, -10.234], [-2.156, 4.722, -9.931], [2.161, 8.502, -9.975], [-6.43, 4.27, -9.744], [-0.111, 8.602, -8.531], [-4.297, 8.656, -8.519], [0.005, 4.298, -8.339], [4.256, 8.588, -8.358], [-4.241, 4.367, -8.265], [0.009, 10.745, -6.906], [-4.321, 6.565, -6.861], [-4.324, 10.743, -6.873], [-0.005, 2.126, -6.859], [-0.006, 6.506, -6.879], [2.16, 6.478, -5.344], [-2.16, 2.16, -5.344], [-2.16, 6.478, -5.344], [-2.16, 10.797, -5.344], [-6.478, 6.478, -5.344], [2.16, 8.638, -3.818], [-2.16, 4.319, -3.818], [-2.16, 8.638, -3.818], [-6.478, 4.319, -3.818], [2.16, 4.319, -3.818], [-4.319, 8.638, -2.29], [0.0, 0.0, -2.29], [0.0, 4.319, -2.29], [0.0, 8.638, -2.29], [-4.319, 4.319, -2.29], [-4.319, 10.797, -0.764], [0.0, 2.16, -0.764], [0.0, 6.478, -0.764], [-4.319, 2.16, -0.764], [-4.319, 6.478, -0.764], [-2.16, 6.478, 0.764], [-2.16, 10.797, 0.764], [-6.478, 6.478, 0.764], [2.16, 6.478, 0.764], [-2.16, 2.16, 0.764], [-2.16, 8.638, 2.29], [-6.478, 4.319, 2.29], [2.16, 4.319, 2.29], [2.16, 8.638, 2.29], [-2.16, 4.319, 2.29], [0.0, 4.319, 3.818], [0.0, 8.638, 3.818], [-4.319, 4.319, 3.818], [-4.319, 8.638, 3.818], [4.319, 8.638, 3.818], [0.0, 6.478, 5.344], [-4.319, 2.16, 5.344], [-4.319, 6.478, 5.344], [-4.319, 10.797, 5.344], [0.0, 2.16, 5.344], [-6.471, 6.489, 6.882], [2.149, 6.444, 6.9], [-2.145, 2.186, 6.927], [-2.201, 6.407, 6.833], [-2.128, 10.874, 6.85], [-2.071, 8.64, 8.188], [-2.324, 4.347, 8.448], [2.212, 8.608, 8.44], [-6.346, 4.374, 8.552], [-6.485, 8.561, 8.589], [-4.086, 9.2, 9.751], [-0.173, 5.288, 9.762], [-4.29, 12.044, 9.753], [-0.03, 8.232, 9.843], [-7.31, 6.324, 10.425], [-4.253, 4.299, 10.468], [-0.405, 10.214, 11.613], [-0.568, 3.378, 11.681], [-3.074, 7.826, 11.922], [-5.482, 7.06, 12.109], [-8.046, 4.316, 12.195], [0.728, 7.068, 12.601], [-2.781, 10.46, 12.96], [-2.929, 3.14, 12.971], [1.445, 4.61, 13.09], [-1.48, 5.982, 13.602], [-5.645, 4.716, 13.629], [3.017, 7.502, 13.756], [0.018, 1.902, 14.187], [0.0, 9.084, 14.216], [-4.325, 7.759, 14.354], [-4.33, 10.14, 14.739], [-1.436, 11.152, 14.742], [-5.711, 9.655, 14.751], [-4.392, 2.933, 14.754], [-1.444, 3.885, 14.793], [-0.092, 4.333, 14.784], [0.893, 6.374, 15.243], [-3.394, 4.912, 15.251], [-3.355, 12.132, 15.359], [-6.76, 5.576, 15.504], [-1.117, 7.448, 15.519], [3.27, 8.916, 15.54], [-2.452, 6.962, 15.55], [1.882, 8.484, 15.534], [-5.39, 6.014, 15.591], [-2.501, 2.233, 16.125], [-2.484, 9.486, 16.157], [1.791, 3.686, 16.164], [3.222, 6.631, 16.771], [-5.388, 3.795, 16.776], [-1.098, 5.205, 16.775], [0.318, 1.012, 17.337], [-4.015, 6.765, 17.355], [0.315, 8.2, 17.326], [-1.105, 2.989, 17.899], [-5.418, 8.749, 17.893], [-1.093, 10.195, 17.898], [-4.069, 9.204, 17.887], [0.254, 10.641, 17.894], [0.243, 3.437, 17.901], [-3.103, 4.057, 18.327], [1.206, 5.509, 18.299], [-3.106, 11.264, 18.313], [-2.139, 6.114, 18.735], [2.178, 7.562, 18.718], [-6.462, 4.675, 18.74], [3.526, 8.002, 18.727], [-5.116, 5.129, 18.743], [-0.795, 6.569, 18.725], [-2.204, 1.346, 19.28], [-6.522, 7.104, 19.283], [-2.198, 8.547, 19.277], [-5.123, 10.096, 19.872], [-5.119, 2.906, 19.876], [-0.796, 4.335, 19.878], [-8.039, 4.453, 20.476], [-3.714, 5.889, 20.482], [0.603, 7.333, 20.472], [-0.806, 2.107, 21.022], [-5.122, 7.876, 21.02], [-0.804, 9.315, 21.018], [-3.778, 8.323, 21.023], [0.54, 9.76, 21.016], [0.539, 2.559, 21.02], [-2.807, 3.176, 21.442], [1.508, 4.611, 21.436], [-2.814, 10.376, 21.427], [-1.84, 5.234, 21.863], [2.471, 6.67, 21.856], [-6.169, 3.804, 21.854], [-4.82, 11.441, 21.855], [-4.821, 4.257, 21.858], [-0.493, 5.678, 21.853], [2.409, 9.092, 22.433], [-6.229, 6.228, 22.411], [-1.903, 7.665, 22.411], [-4.818, 9.242, 22.988], [-0.507, 10.701, 22.969], [-0.528, 3.442, 22.994]]}}, {"contact_face": "(001)", "contact_strains_percent": [-2.2, -3.9], "area_angstrom2": 111.9, "formula": "C64As49In43Ru16Sc64", "electron_barrier_eV": -0.6, "hole_barrier_eV": 0.85, "interface_energy_J_per_m2": -0.23, "rough_electron_barriers_at_the_semiconductors_upper_and_lower_faces_from_the_field_in_its_middle_eV": [-0.93, -0.28], "k_mesh": [4, 2, 1], "largest_force_eV_per_angstrom": 0.098, "relaxation_settled": true, "thickest_mixed_layer_angstrom": 0.0, "contact_atoms": 144, "contact_atoms_over_3.6_angstrom_from_the_semiconductors": 112, "structure_from_the_learned_potential": {"lattice_angstrom": [[8.638, 0.0, 0.0], [0.0, 12.957, 0.0], [-4.309, -2.638, 38.24]], "species": ["C", "C", "C", "C", "C", "C", "C", "C", "C", "C", "C", "C", "C", "C", "C", "C", "Sc", "Sc", "Sc", "Sc", "Sc", "Sc", "Sc", "Sc", "Sc", "Sc", "Sc", "Sc", "Sc", "Sc", "Sc", "Sc", "As", "As", "As", "As", "As", "As", "As", "In", "In", "In", "In", "In", "In", "In", "As", "As", "As", "As", "As", "As", "In", "In", "In", "In", "In", "In", "As", "As", "As", "As", "As", "As", "In", "In", "In", "In", "In", "In", "As", "As", "As", "As", "As", "As", "In", "In", "In", "In", "In", "In", "As", "As", "As", "As", "As", "As", "In", "In", "In", "In", "In", "In", "As", "As", "As", "As", "As", "As", "In", "In", "In", "In", "In", "In", "As", "As", "As", "As", "As", "As", "In", "In", "In", "In", "In", "In", "As", "As", "As", "As", "As", "As", "Sc", "Sc", "Sc", "Sc", "Sc", "Sc", "Sc", "Sc", "Sc", "Sc", "Sc", "Sc", "Sc", "Sc", "Sc", "Sc", "C", "C", "C", "C", "C", "C", "C", "C", "C", "C", "C", "C", "C", "C", "C", "C", "Ru", "Ru", "Ru", "Ru", "Ru", "Ru", "Ru", "Ru", "Sc", "Sc", "Sc", "Sc", "Sc", "Sc", "Sc", "Sc", "C", "C", "C", "C", "C", "C", "C", "C", "C", "C", "C", "C", "C", "C", "C", "C", "Sc", "Sc", "Sc", "Sc", "Sc", "Sc", "Sc", "Sc", "Sc", "Sc", "Sc", "Sc", "Sc", "Sc", "Sc", "Sc", "C", "C", "C", "C", "C", "C", "C", "C", "C", "C", "C", "C", "C", "C", "C", "C", "Ru", "Ru", "Ru", "Ru", "Ru", "Ru", "Ru", "Ru", "Sc", "Sc", "Sc", "Sc", "Sc", "Sc", "Sc", "Sc"], "cartesian_positions_angstrom": [[7.921, 4.79, -13.825], [5.02, 4.791, -13.825], [7.924, 8.07, -13.815], [3.623, 4.816, -13.817], [5.016, 8.071, -13.814], [0.68, 4.819, -13.817], [3.62, 8.033, -13.81], [0.682, 8.033, -13.808], [0.702, 1.58, -13.788], [7.941, 1.549, -13.791], [3.6, 1.576, -13.789], [5.0, 1.553, -13.79], [3.6, 11.284, -13.781], [0.702, 11.286, -13.78], [7.942, 11.299, -13.781], [4.998, 11.302, -13.78], [6.47, 6.432, -13.225], [2.152, 6.424, -13.189], [6.472, 3.161, -13.173], [2.151, 9.631, -13.158], [2.152, 3.23, -13.162], [6.47, 9.697, -13.151], [2.152, 12.913, -13.124], [6.47, 12.906, -13.116], [8.533, 4.817, -11.487], [4.403, 4.817, -11.488], [4.372, 8.034, -11.475], [8.562, 8.034, -11.473], [0.085, 1.605, -11.474], [4.212, 1.605, -11.471], [0.104, 11.27, -11.452], [4.192, 11.27, -11.449], [6.469, 6.437, -10.608], [2.153, 6.341, -10.528], [6.471, 2.959, -10.534], [6.468, 9.904, -10.508], [2.148, 9.483, -10.502], [2.151, 3.409, -10.487], [2.148, 12.958, -10.388], [6.468, 12.912, -10.166], [4.405, 4.331, -8.509], [8.54, 4.324, -8.506], [4.377, 8.629, -8.502], [8.56, 8.623, -8.499], [4.279, 12.958, -8.355], [0.022, 12.953, -8.357], [4.29, 2.184, -6.907], [4.322, 6.476, -6.877], [4.288, 10.772, -6.909], [0.03, 2.178, -6.906], [0.001, 6.472, -6.875], [0.031, 10.768, -6.909], [6.478, 10.797, -5.344], [6.478, 2.16, -5.344], [6.478, 6.478, -5.344], [2.16, 10.797, -5.344], [2.16, 2.16, -5.344], [2.16, 6.478, -5.344], [6.478, 0.0, -3.818], [6.478, 4.319, -3.818], [6.478, 8.638, -3.818], [2.16, 0.0, -3.818], [2.16, 4.319, -3.818], [2.16, 8.638, -3.818], [0.0, 8.638, -2.29], [0.0, 0.0, -2.29], [0.0, 4.319, -2.29], [4.319, 8.638, -2.29], [4.319, 0.0, -2.29], [4.319, 4.319, -2.29], [0.0, 10.797, -0.764], [0.0, 2.16, -0.764], [0.0, 6.478, -0.764], [4.319, 10.797, -0.764], [4.319, 2.16, -0.764], [4.319, 6.478, -0.764], [2.16, 6.478, 0.764], [2.16, 10.797, 0.764], [2.16, 2.16, 0.764], [6.478, 6.478, 0.764], [6.478, 10.797, 0.764], [6.478, 2.16, 0.764], [2.16, 8.638, 2.29], [2.16, 0.0, 2.29], [2.16, 4.319, 2.29], [6.478, 8.638, 2.29], [6.478, 0.0, 2.29], [6.478, 4.319, 2.29], [4.319, 4.319, 3.818], [4.319, 8.638, 3.818], [4.319, 0.0, 3.818], [0.0, 4.319, 3.818], [0.0, 8.638, 3.818], [0.0, 0.0, 3.818], [4.319, 6.478, 5.344], [4.319, 10.797, 5.344], [4.319, 2.16, 5.344], [0.0, 6.478, 5.344], [0.0, 10.797, 5.344], [0.0, 2.16, 5.344], [6.478, 2.164, 6.713], [6.478, 6.687, 6.904], [6.477, 10.599, 6.906], [2.159, 2.164, 6.713], [2.159, 6.687, 6.904], [2.158, 10.599, 6.906], [2.164, 4.317, 8.184], [6.483, 4.317, 8.184], [6.482, 0.01, 8.186], [2.163, 0.01, 8.186], [2.159, 8.64, 8.846], [6.478, 8.64, 8.846], [0.005, 4.079, 9.558], [0.004, 0.262, 9.56], [4.324, 4.079, 9.558], [4.323, 0.262, 9.56], [4.321, 8.641, 10.612], [0.002, 8.641, 10.612], [0.008, 2.169, 11.449], [4.327, 2.169, 11.449], [4.325, 5.717, 11.571], [0.006, 5.717, 11.571], [0.009, 11.58, 11.575], [4.328, 11.58, 11.575], [2.164, 3.84, 12.45], [6.483, 3.84, 12.45], [2.165, 0.498, 12.453], [6.484, 0.498, 12.453], [2.167, 10.246, 12.557], [6.486, 10.246, 12.557], [6.482, 7.047, 12.56], [2.163, 7.047, 12.56], [0.005, 8.651, 14.071], [4.324, 8.651, 14.071], [0.004, 2.171, 14.126], [4.322, 2.171, 14.125], [4.323, 5.415, 14.191], [0.004, 5.415, 14.192], [0.005, 11.884, 14.195], [4.324, 11.884, 14.195], [7.18, 0.554, 14.762], [5.784, 3.784, 14.76], [2.862, 0.554, 14.762], [2.861, 3.787, 14.76], [1.465, 3.785, 14.76], [7.18, 3.786, 14.76], [1.465, 0.552, 14.762], [5.784, 0.552, 14.762], [7.187, 7.051, 14.796], [7.187, 10.25, 14.798], [2.868, 10.25, 14.797], [2.868, 7.051, 14.796], [5.779, 10.244, 14.797], [1.46, 10.245, 14.797], [5.778, 7.049, 14.796], [1.459, 7.049, 14.796], [0.007, 7.05, 16.459], [4.326, 7.05, 16.459], [0.007, 10.256, 16.462], [4.326, 10.256, 16.462], [0.006, 0.561, 16.451], [4.325, 0.561, 16.451], [0.006, 3.785, 16.448], [4.325, 3.785, 16.448], [6.485, 8.651, 16.46], [2.166, 8.651, 16.459], [6.484, 11.886, 16.464], [2.165, 11.886, 16.464], [6.484, 2.171, 16.446], [2.165, 2.171, 16.446], [6.484, 5.415, 16.462], [2.165, 5.415, 16.462], [1.456, 7.031, 18.086], [5.776, 7.03, 18.086], [1.457, 10.267, 18.089], [5.776, 10.268, 18.09], [1.456, 0.548, 18.077], [5.775, 0.548, 18.077], [1.456, 3.789, 18.074], [5.775, 3.789, 18.073], [7.188, 7.032, 18.087], [2.869, 7.032, 18.086], [7.188, 10.269, 18.091], [2.869, 10.268, 18.09], [7.188, 0.549, 18.078], [2.869, 0.549, 18.077], [7.188, 3.79, 18.074], [2.869, 3.79, 18.074], [0.003, 8.651, 18.878], [4.322, 8.651, 18.878], [0.003, 11.888, 18.872], [4.322, 11.888, 18.872], [0.003, 2.17, 18.863], [4.322, 2.17, 18.863], [0.003, 5.412, 18.866], [4.322, 5.412, 18.866], [6.48, 7.037, 20.346], [2.161, 7.039, 20.345], [6.48, 10.272, 20.353], [2.161, 10.271, 20.35], [6.48, 0.55, 20.34], [2.161, 0.548, 20.339], [6.48, 3.795, 20.333], [2.161, 3.795, 20.334], [7.934, 8.653, 21.145], [3.614, 8.654, 21.145], [7.934, 11.885, 21.14], [3.615, 11.883, 21.139], [7.933, 2.168, 21.122], [3.616, 2.166, 21.12], [7.933, 5.414, 21.127], [3.616, 5.416, 21.126], [5.025, 8.655, 21.147], [0.707, 8.657, 21.147], [5.025, 11.888, 21.142], [0.707, 11.886, 21.141], [5.027, 2.171, 21.124], [0.706, 2.169, 21.122], [5.026, 5.416, 21.129], [0.706, 5.419, 21.128], [6.483, 8.654, 22.777], [2.164, 8.666, 22.774], [6.483, 11.896, 22.772], [2.164, 11.88, 22.766], [6.483, 2.179, 22.744], [2.164, 2.162, 22.738], [6.483, 5.411, 22.75], [2.164, 5.434, 22.745], [4.327, 10.272, 22.791], [-0.001, 10.272, 22.791], [4.324, 0.549, 22.768], [0.002, 0.548, 22.768], [4.32, 3.794, 22.753], [0.006, 3.794, 22.753], [4.323, 7.039, 22.776], [0.002, 7.039, 22.776]]}, "structure_relaxed_in_r2scan": {"lattice_angstrom": [[8.638, 0.0, 0.0], [0.0, 12.957, 0.0], [-4.316, -2.649, 38.227]], "species": ["C", "C", "C", "C", "C", "C", "C", "C", "C", "C", "C", "C", "C", "C", "C", "C", "Sc", "Sc", "Sc", "Sc", "Sc", "Sc", "Sc", "Sc", "Sc", "Sc", "Sc", "Sc", "Sc", "Sc", "Sc", "Sc", "As", "As", "As", "As", "As", "As", "As", "In", "In", "In", "In", "In", "In", "In", "As", "As", "As", "As", "As", "As", "In", "In", "In", "In", "In", "In", "As", "As", "As", "As", "As", "As", "In", "In", "In", "In", "In", "In", "As", "As", "As", "As", "As", "As", "In", "In", "In", "In", "In", "In", "As", "As", "As", "As", "As", "As", "In", "In", "In", "In", "In", "In", "As", "As", "As", "As", "As", "As", "In", "In", "In", "In", "In", "In", "As", "As", "As", "As", "As", "As", "In", "In", "In", "In", "In", "In", "As", "As", "As", "As", "As", "As", "Sc", "Sc", "Sc", "Sc", "Sc", "Sc", "Sc", "Sc", "Sc", "Sc", "Sc", "Sc", "Sc", "Sc", "Sc", "Sc", "C", "C", "C", "C", "C", "C", "C", "C", "C", "C", "C", "C", "C", "C", "C", "C", "Ru", "Ru", "Ru", "Ru", "Ru", "Ru", "Ru", "Ru", "Sc", "Sc", "Sc", "Sc", "Sc", "Sc", "Sc", "Sc", "C", "C", "C", "C", "C", "C", "C", "C", "C", "C", "C", "C", "C", "C", "C", "C", "Sc", "Sc", "Sc", "Sc", "Sc", "Sc", "Sc", "Sc", "Sc", "Sc", "Sc", "Sc", "Sc", "Sc", "Sc", "Sc", "C", "C", "C", "C", "C", "C", "C", "C", "C", "C", "C", "C", "C", "C", "C", "C", "Ru", "Ru", "Ru", "Ru", "Ru", "Ru", "Ru", "Ru", "Sc", "Sc", "Sc", "Sc", "Sc", "Sc", "Sc", "Sc"], "cartesian_positions_angstrom": [[7.934, 4.791, -13.84], [5.021, 4.791, -13.84], [7.934, 8.076, -13.839], [3.631, 4.803, -13.827], [5.021, 8.076, -13.838], [0.686, 4.803, -13.826], [3.631, 8.062, -13.826], [0.686, 8.063, -13.826], [0.702, 1.571, -13.804], [7.954, 1.563, -13.797], [3.615, 1.571, -13.804], [5.0, 1.563, -13.797], [3.615, 11.296, -13.796], [0.702, 11.296, -13.796], [7.955, 11.303, -13.788], [5.0, 11.303, -13.788], [6.477, 6.433, -13.23], [2.158, 6.432, -13.219], [6.477, 3.173, -13.165], [2.159, 9.646, -13.144], [2.158, 3.221, -13.152], [6.478, 9.693, -13.154], [2.158, 12.913, -13.114], [6.478, 12.913, -13.104], [8.569, 4.82, -11.51], [4.386, 4.82, -11.51], [4.382, 8.044, -11.507], [8.574, 8.044, -11.506], [0.066, 1.573, -11.488], [4.252, 1.573, -11.488], [0.071, 11.299, -11.475], [4.246, 11.299, -11.475], [6.477, 6.436, -10.587], [2.159, 6.42, -10.541], [6.478, 2.996, -10.538], [6.478, 9.866, -10.525], [2.159, 9.533, -10.476], [2.159, 3.331, -10.48], [2.159, 12.931, -10.402], [6.478, 12.921, -10.167], [4.386, 4.367, -8.545], [8.571, 4.367, -8.545], [4.382, 8.592, -8.533], [8.575, 8.592, -8.532], [4.314, 12.958, -8.346], [0.004, 12.958, -8.346], [4.297, 2.214, -6.889], [4.319, 6.476, -6.839], [4.296, 10.746, -6.889], [0.022, 2.214, -6.889], [0.0, 6.476, -6.839], [0.023, 10.746, -6.889], [6.478, 10.797, -5.344], [6.478, 2.16, -5.344], [6.478, 6.478, -5.344], [2.16, 10.797, -5.344], [2.16, 2.16, -5.344], [2.16, 6.478, -5.344], [6.478, 0.0, -3.818], [6.478, 4.319, -3.818], [6.478, 8.638, -3.818], [2.16, 0.0, -3.818], [2.16, 4.319, -3.818], [2.16, 8.638, -3.818], [0.0, 8.638, -2.29], [0.0, 0.0, -2.29], [0.0, 4.319, -2.29], [4.319, 8.638, -2.29], [4.319, 0.0, -2.29], [4.319, 4.319, -2.29], [0.0, 10.797, -0.764], [0.0, 2.16, -0.764], [0.0, 6.478, -0.764], [4.319, 10.797, -0.764], [4.319, 2.16, -0.764], [4.319, 6.478, -0.764], [2.16, 6.478, 0.764], [2.16, 10.797, 0.764], [2.16, 2.16, 0.764], [6.478, 6.478, 0.764], [6.478, 10.797, 0.764], [6.478, 2.16, 0.764], [2.16, 8.638, 2.29], [2.16, 0.0, 2.29], [2.16, 4.319, 2.29], [6.478, 8.638, 2.29], [6.478, 0.0, 2.29], [6.478, 4.319, 2.29], [4.319, 4.319, 3.818], [4.319, 8.638, 3.818], [4.319, 0.0, 3.818], [0.0, 4.319, 3.818], [0.0, 8.638, 3.818], [0.0, 0.0, 3.818], [4.319, 6.478, 5.344], [4.319, 10.797, 5.344], [4.319, 2.16, 5.344], [0.0, 6.478, 5.344], [0.0, 10.797, 5.344], [0.0, 2.16, 5.344], [6.478, 2.161, 6.764], [6.478, 6.721, 6.923], [6.478, 10.557, 6.923], [2.16, 2.161, 6.764], [2.16, 6.721, 6.923], [2.16, 10.557, 6.923], [2.16, 4.348, 8.198], [6.479, 4.348, 8.198], [6.479, -0.025, 8.198], [2.16, -0.025, 8.198], [2.16, 8.64, 8.869], [6.479, 8.64, 8.869], [0.0, 4.105, 9.626], [0.0, 0.221, 9.625], [4.319, 4.105, 9.626], [4.319, 0.221, 9.625], [4.32, 8.642, 10.72], [0.002, 8.642, 10.72], [0.002, 2.164, 11.466], [4.32, 2.163, 11.466], [4.321, 5.692, 11.686], [0.002, 5.692, 11.686], [0.002, 11.592, 11.685], [4.321, 11.592, 11.685], [2.161, 3.806, 12.548], [6.48, 3.806, 12.548], [2.161, 0.524, 12.547], [6.48, 0.524, 12.547], [2.161, 10.233, 12.576], [6.48, 10.233, 12.576], [6.48, 7.052, 12.576], [2.161, 7.052, 12.576], [0.002, 8.642, 14.082], [4.321, 8.642, 14.082], [0.002, 2.166, 14.148], [4.321, 2.166, 14.148], [4.321, 5.399, 14.274], [0.002, 5.399, 14.274], [0.002, 11.888, 14.272], [4.321, 11.888, 14.272], [7.177, 0.555, 14.836], [5.784, 3.776, 14.84], [2.858, 0.555, 14.836], [2.858, 3.776, 14.84], [1.465, 3.776, 14.84], [7.177, 3.776, 14.84], [1.465, 0.555, 14.836], [5.784, 0.555, 14.836], [7.179, 7.043, 14.837], [7.179, 10.242, 14.835], [2.86, 10.242, 14.835], [2.86, 7.043, 14.837], [5.782, 10.242, 14.835], [1.463, 10.242, 14.835], [5.782, 7.043, 14.837], [1.463, 7.043, 14.837], [0.002, 7.144, 16.47], [4.321, 7.144, 16.47], [0.002, 10.14, 16.468], [4.321, 10.14, 16.468], [0.002, 0.662, 16.472], [4.321, 0.662, 16.472], [0.002, 3.67, 16.479], [4.321, 3.67, 16.479], [6.48, 8.642, 16.477], [2.162, 8.642, 16.477], [6.48, 11.881, 16.495], [2.162, 11.88, 16.495], [6.48, 2.166, 16.49], [2.162, 2.166, 16.49], [6.481, 5.406, 16.501], [2.162, 5.406, 16.501], [1.452, 7.034, 18.089], [5.771, 7.034, 18.089], [1.452, 10.253, 18.088], [5.771, 10.253, 18.088], [1.451, 0.55, 18.089], [5.77, 0.551, 18.09], [1.453, 3.778, 18.102], [5.772, 3.778, 18.102], [7.19, 7.034, 18.089], [2.872, 7.034, 18.089], [7.19, 10.253, 18.088], [2.871, 10.253, 18.088], [7.191, 0.551, 18.09], [2.872, 0.55, 18.09], [7.19, 3.778, 18.102], [2.871, 3.778, 18.102], [0.002, 8.646, 18.874], [4.321, 8.646, 18.874], [0.002, 11.878, 18.842], [4.321, 11.878, 18.842], [0.002, 2.166, 18.89], [4.321, 2.166, 18.89], [0.002, 5.405, 18.858], [4.321, 5.405, 18.858], [6.481, 7.03, 20.347], [2.162, 7.033, 20.346], [6.481, 10.265, 20.348], [2.162, 10.265, 20.347], [6.481, 0.534, 20.344], [2.162, 0.531, 20.342], [6.481, 3.787, 20.376], [2.162, 3.788, 20.378], [7.936, 8.652, 21.134], [3.616, 8.654, 21.135], [7.938, 11.873, 21.121], [3.618, 11.871, 21.122], [7.933, 2.15, 21.142], [3.613, 2.147, 21.143], [7.935, 5.42, 21.134], [3.615, 5.424, 21.135], [5.025, 8.652, 21.134], [0.707, 8.654, 21.135], [5.024, 11.873, 21.121], [0.705, 11.871, 21.122], [5.028, 2.15, 21.142], [0.71, 2.147, 21.143], [5.026, 5.42, 21.134], [0.708, 5.424, 21.135], [6.481, 8.644, 22.77], [2.162, 8.655, 22.77], [6.481, 11.88, 22.763], [2.162, 11.869, 22.762], [6.48, 2.04, 22.753], [2.162, 2.017, 22.748], [6.481, 5.529, 22.751], [2.162, 5.552, 22.747], [4.326, 10.262, 22.768], [-0.002, 10.262, 22.768], [4.325, 0.519, 22.752], [-0.002, 0.519, 22.752], [4.313, 3.784, 22.746], [0.011, 3.784, 22.746], [4.325, 7.049, 22.757], [-0.002, 7.049, 22.757]]}}], "notes_on_the_results": {"notes": ["in cells 1, 2 and 3 the two interfaces together are rich in the semiconductor's anions, as the search could choose among a face's endings and add atoms; a real contact with fewer to draw on could have another barrier", "the relaxation of cell 1 stopped before it had settled, so those values aren't a fully relaxed interface's", "at electron barriers under 0.11 eV the Fermi level is inside r²SCAN's own conduction band, whose electrons may hold the barrier up", "in 2 of its 3 cells the two crystals have mixed, so the interface isn't abrupt: the barrier there is that of the mixed layer found, and not of the contact's own crystal and face, and the interface energy includes the heat of that reaction, as far as this thin cell and short search let it go", "the search could add or remove atoms at the chemical potentials given, as if from a reservoir, and the interface energy includes what that gained; had the two crystals been their only source, with pure elements left over, the same cells would give 1.14 J/m², or less if those elements reacted in turn"]}, "run_times": ["structure search with the learned potential PET-MAD, 4 runs (194 to 245 atoms): 768 to 1,382 s each on 16 vCPUs (AMD EPYC, Intel Xeon).", "r²SCAN relaxation in our DFT code, 2 runs (232 to 236 atoms): 596 to 2,075 s each on 60 vCPUs (AMD EPYC).", "r²SCAN single point in our DFT code (232 atoms): 460 s on 60 vCPUs (AMD EPYC).", "r²SCAN relaxation in our DFT code (194 atoms): 1,379 s on 16 vCPUs (AMD EPYC).", "r²SCAN single point in our DFT code, 2 runs (194 to 236 atoms): 173 to 336 s each on 60 vCPUs (AMD EPYC)."]}